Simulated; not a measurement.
{"material": "amorphous SiO₂/largely crystalline HfO₂ with an oxide layer of 75% Ba and 25% Ca", "family": "dipole layers between amorphous silica and largely crystalline hafnia", "design": {"dopant": "Ca", "codopant": "Ba", "share": 75}, "added_cations_1e14_per_cm2": {"Ba": 5.44, "Ca": 1.81}, "method": "Learned potentials made this structure. NEP89 quenched the two films, and PET-MAD relaxed them, and then, with every mass set to 25 u, melted the middle of the stack at 5000 K, held it at 3200 K for 4.5 ps, cooled it to 1400 K in 9 ps and then to 100 K, and relaxed it. r²SCAN at 500 eV (PAW, Γ point, dipole correction) then relaxed it for up to 12 steps, towards 0.12 eV/Å. Atoms tagged 0 stayed where the potentials put them, and those tagged 2 moved as one body. The undoped stacks' and crystalline oxides' values were calculated beforehand in the DFT code, with the same PAW files. A threshold shift is the vacuum step of a blank, which is the same stack with a layer of HfO₂, less this stack's.", "check_against_measurements": "This method missed its check: for six elements, differences between mean shifts were 0.32 V off, where 0.25 was allowed and predicting no change gives 0.44. That supports a large change's direction, and not its size. The other quantities are unchecked. No measured shift was compared for Ba. No measured shift was compared for Ca.", "limits": "There is no silicon channel, gate metal or fixed charge, and the layer was put at the interface by hand. The potentials have no explicit long-range electrostatics. PET-MAD's energies favour large dipoles more than r²SCAN's do, so it probably exaggerates differences between layers. The slab's free faces can set its gap. The melt's height is fixed by an assumed volume for each oxide, which the added thickness mostly repeats.", "note": "This is one small glass. Its step scatters from glass to glass by 0.6 to 1.2 V, depending on the layer, so only the mean of many is a prediction. A state's shares are as the DFT code divides it among the atoms, and another division would give other shares.", "zero_of_the_shifts": "The blank only adds HfO₂ to HfO₂, which should shift nothing, yet its vacuum step lies 0.26 ± 0.05 V from that of the stack with no layer, for an unknown cause. So the zero of these shifts is unsure by about that much, and those from the blank were mostly more negative than the measured ones.", "threshold_shift_of_all_cells_V": {"mean": -1.33, "standard_error": 0.085, "cells": 128, "mean_from_the_stack_with_no_layer": -1.065}, "r2SCAN": {"vacuum_step_hafnia_less_silica_eV": -0.577, "slab_gap_eV": 4.227, "highest_filled_state_shares": {"Si": 0.0, "O": 0.95, "Hf": 0.04, "Ba": 0.01, "Ca": 0.0}, "lowest_empty_state_shares": {"Si": 0.01, "O": 0.43, "Hf": 0.54, "Ba": 0.02, "Ca": 0.0}, "threshold_shift_V": -0.69, "largest_force_left_eV_per_angstrom": 0.089, "dopants": {"Ba": {"effective_coordination_number": 5.61, "oxygen_bond_angstrom": 2.688, "share_of_its_oxygens_on_Si": 0.3, "share_of_its_oxygens_on_Hf": 0.73}, "Ca": {"effective_coordination_number": 4.95, "oxygen_bond_angstrom": 2.314, "share_of_its_oxygens_on_Si": 0.33, "share_of_its_oxygens_on_Hf": 0.67}}, "Si_O_Si_bridges": 45, "oxygens_on_one_Si": 6, "O_O_bonds": 0}, "structure_from_the_learned_potentials": {"cell_angstrom": [10.5, 10.5, 30.0], "elements": "Si O Si O O O O O O Si O O Si O O O Si O O O Si O O O Si O O O O O Si O Si Si Si Si Si Si O O O O O Si Si O O O Si O O Si O Si Si O O Si O Si O O O O Si O O O O O Si O O O O Hf O O O O Hf O O Hf O Hf Hf O O O O O Hf O Hf O Hf O Hf Hf Hf O Hf O Hf O Hf O Hf O O Hf O O Hf O Hf O O O O O O Hf Hf Hf Hf O O O O Hf O O O O O O O O O Hf O O O O Ba O Ba O Ca Ba O Ba O Ca O O Ba Ba", "tags": "1101011001111011100000001111101011110001110010010010100110011011100100011222211212221212111121121112121222112221121122111211122112222222111122121111111111111111", "positions_angstrom": [[9.63, 5.05, 14.278], [8.09, 1.436, 13.443], [9.562, 9.841, 6.776], [10.32, 9.126, 12.487], [8.583, 8.67, 6.168], [10.495, 3.764, 13.764], [1.26, 2.805, 10.015], [3.155, 3.699, 8.331], [9.185, 4.072, 6.071], [3.15, 5.462, 11.723], [2.54, 0.518, 10.246], [10.44, 0.421, 10.533], [8.001, 7.743, 9.889], [2.905, 9.26, 8.063], [3.874, 8.75, 10.51], [6.37, 10.46, 12.047], [2.657, 9.443, 9.683], [1.441, 1.63, 7.766], [7.373, 2.01, 6.25], [2.531, 6.176, 7.781], [7.741, 3.559, 6.702], [5.068, 5.57, 8.06], [2.299, 7.861, 5.84], [6.284, 1.317, 8.522], [1.22, 1.345, 10.728], [9.783, 4.082, 11.289], [9.275, 8.693, 9.998], [4.506, 4.716, 12.268], [7.516, 8.616, 13.674], [8.574, 0.166, 7.792], [6.602, 8.884, 12.412], [7.752, 3.458, 8.357], [3.718, 8.426, 12.108], [6.856, 2.556, 9.418], [5.76, 3.857, 11.677], [7.063, 1.425, 12.238], [7.122, 0.737, 7.265], [2.515, 6.272, 6.163], [0.587, 4.054, 7.786], [2.93, 9.528, 12.923], [7.135, 4.687, 11.934], [3.368, 5.608, 10.151], [2.121, 0.061, 5.862], [1.067, 1.28, 6.197], [8.632, 5.232, 11.541], [4.037, 5.784, 5.686], [10.129, 0.573, 5.863], [1.313, 8.72, 10.222], [3.575, 5.255, 8.615], [0.416, 9.106, 7.287], [5.786, 2.474, 12.534], [7.108, 8.424, 6.866], [5.673, 3.5, 10.084], [5.492, 5.781, 6.5], [1.964, 9.177, 6.737], [6.942, 8.115, 11.027], [5.169, 8.178, 12.79], [1.657, 3.068, 8.503], [7.347, 8.009, 8.426], [0.541, 3.624, 12.242], [8.495, 6.205, 10.256], [6.373, 9.893, 6.707], [2.983, 6.944, 12.341], [1.838, 4.607, 12.112], [10.443, 9.307, 10.92], [0.985, 2.749, 5.488], [1.237, 5.369, 5.615], [7.602, 1.955, 10.746], [6.233, 7.219, 6.234], [6.572, 4.59, 6.174], [0.334, 4.105, 6.185], [9.124, 5.902, 12.951], [0.102, 6.001, 15.151], [2.372, 8.244, 22.691], [0.61, 3.31, 24.506], [4.121, 7.13, 22.978], [5.867, 5.724, 22.492], [7.195, 7.305, 20.851], [7.708, 2.164, 20.808], [7.626, 0.503, 24.443], [5.964, 9.195, 20.702], [4.117, 3.314, 24.505], [0.616, 0.501, 24.449], [4.115, 1.879, 22.98], [4.672, 4.03, 16.218], [0.621, 7.127, 22.985], [0.914, 3.099, 18.359], [7.613, 3.313, 24.502], [6.801, 4.586, 19.648], [7.847, 7.024, 16.659], [0.929, 6.96, 20.862], [1.003, 0.088, 15.561], [9.364, 4.463, 24.079], [1.813, 9.657, 18.861], [5.777, 2.974, 20.236], [2.36, 0.467, 22.494], [9.254, 0.689, 20.262], [8.773, 10.322, 16.554], [3.466, 5.55, 16.942], [2.363, 4.462, 24.08], [0.7, 7.89, 19.117], [5.865, 2.995, 22.684], [9.514, 6.139, 16.904], [4.114, 5.754, 24.446], [0.611, 1.877, 22.977], [4.128, 8.562, 24.506], [5.69, 6.246, 19.761], [4.121, 7.027, 20.863], [5.866, 4.464, 24.074], [7.621, 8.563, 24.504], [5.872, 8.247, 22.683], [4.044, 2.46, 17.316], [0.633, 1.418, 20.83], [9.364, 5.723, 22.499], [2.568, 5.6, 20.399], [2.538, 1.746, 18.61], [9.374, 9.715, 24.075], [9.375, 8.245, 22.691], [4.096, 1.925, 20.907], [9.856, 9.487, 19.361], [9.855, 4.211, 17.644], [0.626, 8.56, 24.512], [0.222, 8.15, 17.031], [2.589, 0.59, 20.287], [0.092, 10.242, 17.238], [7.617, 1.879, 22.973], [5.874, 9.712, 24.075], [2.269, 3.775, 17.068], [5.694, 2.224, 18.426], [5.869, 0.47, 22.492], [7.612, 5.755, 24.452], [7.621, 7.13, 22.979], [4.118, 0.503, 24.448], [2.362, 2.991, 22.694], [9.37, 0.47, 22.488], [2.358, 5.719, 22.496], [9.552, 6.752, 18.824], [5.887, 8.271, 18.956], [1.258, 4.141, 19.953], [2.25, 6.504, 18.536], [0.615, 5.752, 24.456], [2.373, 9.712, 24.08], [4.16, 9.877, 20.233], [9.364, 2.997, 22.686], [1.093, 2.048, 12.233], [4.198, 0.93, 16.2], [6.274, 6.394, 14.823], [8.419, 4.689, 15.269], [2.986, 1.239, 14.042], [5.015, 6.209, 17.88], [8.008, 8.57, 18.306], [1.388, 8.062, 14.439], [3.468, 6.944, 15.634], [7.878, 2.438, 16.578], [7.475, 10.206, 20.046], [9.096, 10.107, 14.189], [9.998, 1.524, 18.397], [4.26, 4.526, 20.0], [9.163, 4.689, 20.32], [3.978, 9.026, 17.53]]}, "structure_after_r2SCAN": {"cell_angstrom": [10.5, 10.5, 30.0], "elements": "Si O Si O O O O O O Si O O Si O O O Si O O O Si O O O Si O O O O O Si O Si Si Si Si Si Si O O O O O Si Si O O O Si O O Si O Si Si O O Si O Si O O O O Si O O O O O Si O O O O Hf O O O O Hf O O Hf O Hf Hf O O O O O Hf O Hf O Hf O Hf Hf Hf O Hf O Hf O Hf O Hf O O Hf O O Hf O Hf O O O O O O Hf Hf Hf Hf O O O O Hf O O O O O O O O O Hf O O O O Ba O Ba O Ca Ba O Ba O Ca O O Ba Ba", "tags": "1101011001111011100000001111101011110001110010010010100110011011100100011222211212221212111121121112121222112221121122111211122112222222111122121111111111111111", "positions_angstrom": [[9.755, 5.195, 14.244], [8.198, 1.523, 13.363], [9.562, 9.841, 6.776], [10.335, 9.197, 12.423], [8.583, 8.67, 6.168], [10.55, 3.847, 13.76], [1.294, 2.82, 10.019], [3.155, 3.699, 8.331], [9.185, 4.072, 6.071], [3.202, 5.494, 11.721], [2.591, 0.541, 10.252], [10.49, 0.438, 10.445], [8.084, 7.773, 9.858], [2.905, 9.26, 8.063], [3.971, 8.768, 10.462], [6.373, 10.531, 12.07], [2.722, 9.463, 9.689], [1.441, 1.63, 7.766], [7.373, 2.01, 6.25], [2.531, 6.176, 7.781], [7.741, 3.559, 6.702], [5.068, 5.57, 8.06], [2.299, 7.861, 5.84], [6.284, 1.317, 8.522], [1.255, 1.358, 10.726], [9.854, 4.115, 11.27], [9.402, 8.671, 9.869], [4.568, 4.757, 12.239], [7.589, 8.767, 13.705], [8.574, 0.166, 7.792], [6.697, 8.964, 12.419], [7.752, 3.458, 8.357], [3.845, 8.441, 12.068], [6.858, 2.561, 9.411], [5.828, 3.91, 11.664], [7.122, 1.475, 12.217], [7.122, 0.737, 7.265], [2.515, 6.272, 6.163], [0.587, 4.054, 7.786], [3.103, 9.594, 12.855], [7.214, 4.716, 11.897], [3.375, 5.625, 10.141], [2.121, 0.061, 5.862], [1.067, 1.28, 6.197], [8.707, 5.27, 11.514], [4.037, 5.784, 5.686], [10.129, 0.573, 5.863], [1.398, 8.73, 10.247], [3.575, 5.255, 8.615], [0.416, 9.106, 7.287], [5.85, 2.529, 12.527], [7.108, 8.424, 6.866], [5.693, 3.516, 10.081], [5.492, 5.781, 6.5], [1.964, 9.177, 6.737], [7.126, 8.245, 11.036], [5.297, 8.166, 12.724], [1.657, 3.068, 8.503], [7.347, 8.009, 8.426], [0.593, 3.65, 12.247], [8.536, 6.227, 10.218], [6.373, 9.893, 6.707], [3.059, 6.988, 12.312], [1.92, 4.601, 12.122], [10.494, 9.329, 10.855], [0.985, 2.749, 5.488], [1.237, 5.369, 5.615], [7.636, 1.968, 10.711], [6.233, 7.219, 6.234], [6.572, 4.59, 6.174], [0.334, 4.105, 6.185], [9.209, 5.982, 12.893], [0.278, 6.156, 15.043], [2.644, 8.621, 22.551], [0.881, 3.687, 24.366], [4.393, 7.507, 22.838], [6.139, 6.1, 22.352], [7.446, 7.664, 20.697], [7.966, 2.528, 20.654], [7.898, 0.88, 24.303], [6.215, 9.536, 20.543], [4.389, 3.691, 24.364], [0.888, 0.878, 24.309], [4.387, 2.256, 22.84], [4.853, 4.392, 16.059], [0.893, 7.504, 22.844], [1.166, 3.406, 18.315], [7.885, 3.69, 24.362], [7.057, 4.928, 19.438], [8.095, 7.301, 16.588], [1.208, 7.338, 20.745], [1.239, 0.339, 15.433], [9.636, 4.84, 23.939], [2.036, 10.006, 18.689], [6.026, 3.336, 20.086], [2.632, 0.844, 22.354], [9.511, 1.018, 20.139], [9.012, 10.582, 16.491], [3.635, 5.886, 16.842], [2.635, 4.839, 23.94], [0.946, 8.22, 19.001], [6.137, 3.372, 22.544], [9.751, 6.418, 16.836], [4.386, 6.131, 24.306], [0.883, 2.254, 22.837], [4.4, 8.939, 24.366], [5.95, 6.599, 19.599], [4.4, 7.405, 20.718], [6.138, 4.841, 23.934], [7.893, 8.94, 24.364], [6.144, 8.624, 22.543], [4.255, 2.803, 17.135], [0.899, 1.806, 20.663], [9.636, 6.1, 22.359], [2.834, 5.963, 20.288], [2.808, 2.076, 18.47], [9.646, 10.092, 23.935], [9.647, 8.622, 22.551], [4.349, 2.282, 20.761], [10.107, 9.805, 19.289], [10.099, 4.507, 17.608], [0.898, 8.936, 24.372], [0.446, 8.433, 16.908], [2.862, 0.937, 20.15], [0.365, 10.544, 17.124], [7.889, 2.256, 22.833], [6.146, 10.089, 23.934], [2.469, 4.116, 16.993], [5.886, 2.579, 18.278], [6.141, 0.847, 22.352], [7.884, 6.132, 24.311], [7.893, 7.507, 22.839], [4.39, 0.88, 24.308], [2.634, 3.368, 22.554], [9.642, 0.846, 22.348], [2.63, 6.096, 22.356], [9.81, 7.073, 18.731], [6.148, 8.616, 18.792], [1.522, 4.509, 19.864], [2.494, 6.852, 18.426], [0.887, 6.129, 24.316], [2.645, 10.089, 23.94], [4.418, 10.229, 20.046], [9.635, 3.374, 22.546], [1.116, 2.06, 12.23], [4.419, 1.274, 16.021], [6.423, 6.543, 14.901], [8.563, 4.89, 15.266], [3.301, 1.378, 13.816], [5.227, 6.553, 17.72], [8.275, 8.898, 18.186], [1.5, 8.279, 14.365], [3.602, 7.263, 15.529], [8.136, 2.694, 16.646], [7.708, 10.574, 19.883], [9.201, 10.247, 14.173], [10.253, 1.816, 18.264], [4.537, 4.898, 19.917], [9.395, 5.024, 20.22], [4.219, 9.352, 17.367]]}, "run_times": ["melt and quench of 2 cells with the learned potential PET-MAD, 64 runs (160 atoms): 2,040 to 4,809 s each on 4 vCPUs (AMD EPYC, Intel Xeon).", "r²SCAN relaxation, 128 runs (160 atoms): 93 to 1,182 s each on 16 vCPUs (AMD EPYC, Intel Xeon).", "HSE06 single point, 4 runs (160 atoms): 399 to 710 s each on 16 vCPUs (AMD EPYC, Intel Xeon)."]}